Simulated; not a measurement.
{"defect": "a dangling bond on Ga, backed by three N", "passivant": "Mg in place of the Ga", "place": "0.6 Å into the GaN from interface 1, the Ga face, (0001), of GaN under SiO₂", "stack": "SiO₂ on the polar faces of GaN", "series": ["one dangling bond's passivants (at H156, a dangling bond on Ga, backed by three N) in a stack of SiO₂ on the polar faces of GaN, by the passivant", "Mg in place of the Ga on the dangling bonds in a stack of SiO₂ on the polar faces of GaN"], "model": "The clean cell has 266 atoms and is 11.5 × 11.5 Å in the plane. It repeats 12 Å of GaN and 13 Å of amorphous SiO₂, with no vacuum. In the plane the GaN has r²SCAN's lattice constant (a = 3.184 Å). The film is one small, fully bonded network of about 2.3 g/cm³, which stands in for the glass. Interface 1 has 12 Ga–O bonds to the film. Interface 2 has seven N–Si and four N–Ga bonds to the film, with four Ga atoms in the film beside it. Both faces' bonding was chosen by counting electrons, to fill every bond and to offset the crystal's polarisation. The cell has one threefold Ga atom and three threefold O atoms. The cell is one of 48 networks that were annealed by switching bonds under a model of springs, with six H atoms on chosen sorts of site. The learned potential PET-MAD relaxed the lowest, and r²SCAN chose among eight for a low energy, a clean gap, a small field in the channel and a usual density. The cell was aged until 47 anneals and pushes with PET-MAD proposed nothing that r²SCAN put 0.01 eV lower. r²SCAN then relaxed its atoms and its period. A real interface has many local structures, and this is only one.", "method": "Plane-wave PAW DFT in our DFT code, with waves that fade out about a cutoff of 510 eV and end at 561, the one k-point (¼, ¼, ¼) and 0.01 eV of Gaussian smearing. The meta-GGA r²SCAN and the screened hybrid HSE06 each relaxed all the atoms, at a fixed lattice. The learned potential PET-MAD, which knows no charge, relaxed 12 starts of the bare defect and 17 with the passivant, and proposed their forms. Rough neutral single points, and then the relaxed states' orbitals, suggested which charges could be stable with the Fermi level between about -1.0 and 4.8 eV on HSE06's scale below. No charge past ±4 was tried, nor past ±2 in a cell that differs from the clean one only by an O atom or an added H. r²SCAN relaxed the likeliest forms, and any that were built by rule, with the charge +1, 0 or −1 when bare and +2, +1 or 0 with the passivant. HSE06 relaxed the lowest of them, and further starts. Each charge's lowest state was then solved again with a free spin and a search for lower electronic states. A charge counts only if it stays at the defect, and its periodic images are removed by this study's own solution of Komsa and Pasquarello's model for layered dielectrics. The single points are only of the charges that HSE06 holds. So small a cell can't show a shallow level. A layer's band edges are calculated apart, in the same functional on a k-mesh, and lined up by the potential at its inner atoms. They are the bulk material's, and lack a thin layer's confinement, though a monolayer's are those of the lone sheet. A crystal's have r²SCAN's shift from spin–orbit coupling, which nothing else has, and a glass's lie in the tails of its bands. No energy has vibrations or temperature.", "known_errors": "Against 10 measured activation energies of H₂'s reaction with dangling bonds and of the H's loss, with zero-point terms, HSE06 was 0.35 eV off on average (16% of their size). That missed our marks, but beat predicting no change between like cases. The others' mean misses were: HISS 0.36 eV (17%), r²SCAN 0.39 eV (18%). At the Si and Ge of a channel, its barriers counted from H₂ in the gas were on average 0.33 eV too low (21%), and its energies to free an H atom 0.48 eV too high (18%). Some of the measured barriers count from H₂ dissolved in the oxide, which could move that first error by 0.1 eV (6%) either way. Those are all in Si, SiGe, SiC or SiO₂, and no other material's, passivant's or step's energy was checked. r²SCAN's anharmonic X–H stretches were on average 2.6% from 12 measured ones, some of them on free surfaces. That failed our check, as it did no better between like cases than predicting no change. Against 10 measured levels of dangling bonds at Si and SiC under SiO₂, HSE06 was 0.58 eV off on average (28% of the gap). That failed our check, as it did no better between like cases than predicting no change. On Si its +1/0 levels were on average 0.31 eV too low (28%), and its 0/−1 levels 0.13 eV too high (12%). On SiC those of a C adatom over a second-layer C, which may not be the measured centre, were 2.01 eV too high (62%). On the hollow site, which was tried afterwards, its +1/0 level was 0.43 eV too low (13%), and its 0/−1 level 0.92 eV too high (28%). Against 46 measured levels of main-group defects in bulk crystals, placed in the middle of such stacks' channels, HSE06 gave a value for 43, and was 0.13 eV off on average (7% of the gap). That missed our marks, but beat predicting no change between like cases. Against 24 measured levels of transition metals placed likewise, HSE06 was 0.18 eV off on average (13% of the gap). That passed our check. Against 9 measured levels in insulators, which are less surely assigned, HSE06 gave a value for 7, and was 0.54 eV off on average (8% of the insulator's calculated gap), mostly too low. That missed our marks, but beat predicting no change between like cases. Against 36 measured valence offsets at insulators, HSE06 was 0.73 eV off on average (36% of their size), mostly too low. That missed our marks, but beat predicting no change between like cases. HSE06's isotropic hyperfine couplings were a median of 22% from 9 measured ones. That missed our marks, but beat predicting no change between like cases. This stack's HSE06 barrier for holes from GaN into amorphous SiO₂, at its (0001) face, is 1.16 eV (53%) under the median of 4 laboratories' measurements, which span 1.4 eV. This stack's HSE06 barrier for holes from GaN into amorphous SiO₂, at its (000-1) face, is 1.60 eV (60%) under the median of 2 laboratories' measurements, which span 1.1 eV. This stack's HSE06 barrier for electrons from GaN into amorphous SiO₂, at its (0001) face, is 0.31 eV (11%) over one laboratory's measurement. This stack's HSE06 barrier for electrons from GaN into amorphous SiO₂, at its (000-1) face, is 1.10 eV (52%) over one laboratory's measurement. A 4×4 k-mesh moved r²SCAN's formation energies of seven defects by up to 0.03 eV (about 1%) in a stack on Si that is 12 Å wide, and a Si vacancy's by 0.18 eV (about 5%) in one of 11 Å. The search for forms had one round unless the method says two, and it can miss a lower one, above all in a glass. After one round, a harder search put some charge over 0.1 eV lower in r²SCAN in 18 of 70 random defects, by 0.55 eV on average (19% of those formation energies) and up to 1.3. After two, a third round did so in 8 of 50 others, by 0.47 eV on average (23% of those formation energies) and up to 1.0. A state with fewer than two unpaired electrons had our DFT code's light search for lower electronic states, and its standard one lowered none of 180 such states. In 139 defects, VASP's r²SCAN levels on the same structures differed by 0.02 eV on average (0.8% of the first layer's HSE06 gap). In 73 cases drawn at random, a wider search from another seed found a passivated form over 0.1 eV lower in r²SCAN for 21, by up to 3.44 eV (74% of its binding energy). In 69 cases, VASP's r²SCAN binding energy on the same structures differed by 0.03 eV on average (0.5%).", "notes": ["Bare: At a level outside the gap of GaN, one of the two charges would in time give its carrier to those bands. It stays at the defect here, since this thin cell's gap is wider or its own atoms hold it.", "With the passivant: Other charges were tried only in r²SCAN, which gave none that HSE06 took up. This cell can't show a shallow level."], "conventions": "Edges, levels and orbitals count from each functional's own valence edge of GaN, where that layer comes nearest to the bare defect. A built-in field makes that edge vary with depth, which moves any energy that changes the charge. A binding energy is what it takes to remove the passivant, and a reaction energy is negative where passivation gives energy off. A solid element has its r²SCAN structure, a dense k-mesh, and no spin unless it's Cr, Mn, Fe, Co or Ni. A hybrid's energy for a metal is a doubtful zero, as the program often warned there of an unstable state, and its search lowered Co and Ni by 0.1 to 0.3 eV an atom. An energy at an edge or at mid-gap has the Fermi level there in GaN, and each defect in its lowest held charge. Atoms keep their numbers in the clean stack, added ones follow those, and z runs across the layers. Each near atom is at its periodic image nearest the defect, so a bond may cross the cell's edge. An IAO charge is an atom's charge in our DFT code's intrinsic atomic orbitals.", "band_edges_eV": {"HSE06": {"GaN": {"valence": 0.0, "conduction": 3.21}, "amorphous SiO₂": {"valence": -1.03, "conduction": 6.44}}, "HISS": {"GaN": {"valence": 0.0, "conduction": 4.06}, "amorphous SiO₂": {"valence": -1.33, "conduction": 7.21}}, "TASK": {"GaN": {"valence": 0.0, "conduction": 3.11}, "amorphous SiO₂": {"valence": -0.92, "conduction": 7.58}}, "r²SCAN": {"GaN": {"valence": 0.0, "conduction": 2.36}, "amorphous SiO₂": {"valence": -0.76, "conduction": 5.6}}, "G₀W₀ from HSE06, in the bulk crystal, on HSE06's scale, with no like correction to the defect's levels": {"known_error": "G₀W₀'s edges aren't shown to be better than the hybrids'. It has no vertex terms or vibrations, its gap of Si is 1.41 eV, or 26% over the 1.12 measured at room temperature, and a start from r²SCAN made seven crystals' gaps 6 to 15% narrower.", "GaN": {"valence": -0.8, "conduction": 3.11}}}, "reaction_energy_at_mid-gap_eV": {"exchanging atoms with hcp Mg and α-Ga": {"HSE06": -0.57, "HISS": -0.69, "r²SCAN": -0.84}}, "effect on the gap of GaN": {"bare, it has a deep level in the gap; with the passivant, it is neutral across the gap": ["HSE06", "HISS", "r²SCAN"]}, "lowest_held_charges_as_the_Fermi_level_rises_through_that_gap": {"bare": {"HSE06": ["+1", "0"], "HISS": ["+1", "0"], "TASK": ["+1", "0"], "r²SCAN": ["+1", "0"]}, "passivated": {"HSE06": ["0"], "HISS": ["0"], "r²SCAN": ["0"]}}, "charge_transition_levels_eV": {"bare": {"+1/0": {"HSE06": 2.93, "HISS": 3.41, "TASK": 2.37, "r²SCAN": 2.23}, "0/−1": {"HSE06": 3.57, "HISS": 4.19, "TASK": 3.29, "r²SCAN": 2.9}}, "passivated": "No deep level was found."}, "agreement_of_the_functionals": {"all_give_the_reaction_with_the_elements_one_sign": true, "all_give_one_effect_on_the_gap": true}, "bare_at_mid-gap_in_HSE06": [{"charge": "+1", "net_spin_moment_mu_B": 0, "atoms": [{"atom": "Ga138", "bonds_angstrom": {"N124": 1.868, "N125": 1.871, "N122": 1.89}, "bond_angles_degrees": [114.3, 116.5, 123.2], "iao_charge": 0.96, "iao_charge_in_the_clean_stack": 0.66}], "largest_move_of_a_host_atom_angstrom": {"within 5 Å": 0.4, "beyond": 0.11}, "included_correction_for_periodic_images_eV": 0.11}], "passivated_in_HSE06": [{"charge": "0", "net_spin_moment_mu_B": 0, "atoms": [{"atom": "Mg267", "bonds_angstrom": {"N124": 1.99, "N125": 1.996, "N122": 2.014}, "bond_angles_degrees": [109.2, 110.6, 117.9], "iao_charge": 1.64}], "new_bonds_angstrom": {"N122–Mg267": 2.01, "N124–Mg267": 1.99, "N125–Mg267": 2.0}, "largest_move_of_a_host_atom_angstrom": {"within 5 Å": 0.2, "beyond": 0.11}, "included_correction_for_periodic_images_eV": 0.0, "near_atoms_angstrom": {"Mg267": [0.0, 0.0, 0.0], "N124": [1.31, -1.3, -0.74], "N125": [0.52, 1.85, -0.55], "N122": [-1.89, -0.6, -0.37], "Ga107": [-1.77, -0.55, -2.44], "Ga110": [0.49, 1.79, -2.47], "Ga141": [-0.84, 3.01, 0.11], "Ga140": [3.0, -0.9, 0.02], "N93": [-0.02, 0.01, -3.14], "Ga137": [1.02, -2.98, 0.01], "Ga143": [2.2, 2.28, 0.27], "Ga109": [1.33, -1.29, -2.61], "Ga148": [-3.13, 0.83, -0.05], "O151": [2.13, -1.91, 1.52], "Ga136": [-2.32, -2.45, 0.04], "H155": [-1.1, 2.95, 1.62], "N128": [3.48, 0.95, -0.43]}}], "charges_tried_and_not_held_with_the_passivant": {"r²SCAN": {"+2": "a hole lay in the stack's own filled states, wholly or in part", "+1": "a hole lay in the stack's own filled states, wholly or in part"}}, "run_times": ["r²SCAN relaxation in our DFT code, 5 runs (265 to 266 atoms): 59 to 323 s each on 16 vCPUs (AMD EPYC, Intel Xeon).", "search of the defect's forms with the learned potential PET-MAD, 2 runs (265 atoms): 187 to 291 s each on 16 vCPUs (AMD EPYC).", "r²SCAN single point with a search for lower states in our DFT code, 4 runs (265 to 266 atoms): 198 to 337 s each on 16 vCPUs (AMD EPYC).", "r²SCAN rough single points on the proposed forms in our DFT code, 2 runs (265 atoms): 120 to 177 s each on 16 vCPUs (AMD EPYC, Intel Xeon 6975P-C).", "HSE06 relaxation in our DFT code (266 atoms): 371 s on 16 vCPUs (AMD EPYC).", "HSE06 single point with a search for lower states in our DFT code, 3 runs (265 to 266 atoms): 40 to 47 s each on one H200.", "HSE06 relaxation in our DFT code, 3 runs (265 atoms): 16 to 23 s each on one H200.", "HSE06 single point with a search for lower states in our DFT code, 2 runs (265 atoms): 44 to 47 s each on one H100.", "HISS single point with a search for lower states in our DFT code, 2 runs (265 atoms): 56 to 64 s each on one H100.", "HISS single point with a search for lower states in our DFT code, 3 runs (265 to 266 atoms): 71 to 97 s each on one H200.", "TASK single point with a search for lower states in our DFT code, 4 runs (265 to 266 atoms): 142 to 316 s each on 16 vCPUs (AMD EPYC).", "r²SCAN relaxation in our DFT code, 4 runs (265 atoms): 12 to 26 s each on one H100.", "r²SCAN single point with a search for lower states in our DFT code (265 atoms): 15 s on one H100.", "HSE06 relaxation in our DFT code (265 atoms): 17 s on one H100."]}